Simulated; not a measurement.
{"film": "amorphous In–Ga–Zn oxide (In:Ga:Zn = 2:1:1)", "defect": "an oxygen vacancy", "method": "Plane-wave PAW DFT in VASP 6.6.1, with the potentials In_d, Ga_d_GW, Zn, O and H, at 450 eV, in a periodic amorphous cell of about 72 metal atoms, made self-consistent at the one k-point (¼, ¼, ¼). Each run begins with a rough one in PBEsol, which in a charged cell gives a BRMIX warning, as it starts from neutral atoms. Every run is a single point at a structure that r²SCAN relaxed in our DFT code, in a cell that a learned potential had quenched. A defect's structure is a minimum from a search about one site. It needn't be the lowest there, nor its charge the stable one. The cell has one defect for about 100 O, and a uniform background cancels any charge. Its O are matched to the perfect film's by the least movement, which also names any vacant site, and a distance from the defect is from the nearest of that site and its H. r²SCAN and LAK are meta-GGAs, and HSE06 is a screened hybrid. A hyperfine coupling, as ESR or ENDOR sees it, is between the cell's one unpaired electron and a nucleus, with the atoms at rest, scalar relativity and no spin–orbit coupling. It has an isotropic (Fermi contact) part and a dipolar one, and its principal values include both. The core's polarisation is included for O, and left out for the metals. The nuclear g-factors are 5.586 for ¹H, −0.758 for ¹⁷O, 1.231 for ¹¹⁵In, 1.344 for ⁶⁹Ga and 0.350 for ⁶⁷Zn, from PySCF's table. An atom's spin is that within its own sphere, so the atoms' spins add up to less than one, and H's small sphere holds only about 37% of a neutral H atom's. The spread is the share of the atoms over which the spin lies, by the participation ratio of their spins' sizes. The pattern's standard deviation is that in field of all the ESR lines together, resolved splittings included, from the couplings of all the cell's In, Ga and H, taken as those isotopes, over all directions, at a g of 2 and in a much greater field. It isn't one line's width, and where one nucleus gives most of it, ESR may see separate lines. In, Ga and Zn count as bonded to O within 2.65, 2.35 and 2.5 Å, and to H within 2.45, 2.2 and 2.25, and H to O within 1.3.", "film's_making": "The film is modelled by 8 cubic, periodic and stoichiometric cells of 171 atoms, with no surface and no hydrogen of their own. A learned potential cooled each from a melt, at 10 K/ps from 1,900 to 700 K, at no pressure. r²SCAN relaxed the cells to zero pressure, though a cube keeps a shear stress of about 1 GPa, and aged them: it put a vacancy (neutral, and +2) or a proton at each O, or a hydride beside each metal atom, relaxed, undid that and relaxed again, and kept any form that was over 0.04 eV lower with no O–O or metal–metal bond. A wider search can still find lower ones. A sputtered or ALD film isn't made so, and its structure may differ.", "known_errors": "Such a form is almost never the stable one, and many sites have none. Of about 2,100, 99% lay over the mean of the two neighbouring charges in HSE06, and a neutral H atom by 1.7 to 3.2 eV. In eight small radicals in r²SCAN, each element's largest principal values were on average within 3% of those of PySCF with all electrons. In another, whose spin lies in a p orbital of O, r²SCAN's isotropic part there was 50% too large, and HSE06's 4%. At a Zn with spin in its d shell, the core's term that is left out can exceed the isotropic coupling. In six defects' cells in r²SCAN, four k-points moved the largest isotropic coupling by at most 3%, though in three the gap closed, so a larger cell, which wasn't tried, might not hold the electron so. LAK's and HSE06's values are at r²SCAN's structure, and would differ at their own. No second code has repeated a film.", "lab_check": "Against the largest principal values at ten nuclei, of interstitial Zn in ZnSe, H in CaF₂, muonium in MgO and the radicals ZnH, GaO and InO, HSE06's median miss was 5%, with eight within 30%, which passes our bars of 15% and three quarters. r²SCAN's was 5%, and LAK's 6%. But the only Ga and In among them, in GaO and InO, were 46 and 68% too small in HSE06, 30 and 44% in r²SCAN, and 10 and 12% in LAK. We found no measured coupling of a vacancy, or in a film.", "series": "Hyperfine couplings: oxygen vacancies in amorphous In–Ga–Zn oxide (In:Ga:Zn = 2:1:1)", "cell": {"name": "cell 1, site 74", "atoms_with_no_defect": "In36 Ga18 Zn18 O99", "side_Å": 13.07, "film's_density_g/cm³": 6.1}, "charge": "+1", "metals_about_the_vacant_site_in_the_perfect_film": "In2Zn2", "atoms_within_4_Å_of_the_defect_or_described_below,_by_their_numbers_in_this_cell,_xyz_in_Å": "the vacant site: 0.00 0.00 0.00; Zn 69: -0.76 -1.66 0.41; Zn 58: -0.30 0.83 1.77; In 14: 1.36 0.04 -1.95; O 83: -1.62 -1.33 -1.39; In 4: -1.99 0.80 -1.32; O 142: 1.66 1.12 1.64; O 77: -2.19 1.19 0.73; O 109: -0.21 1.53 -2.14; O 74: 2.48 1.57 -0.97; O 148: -0.15 -0.65 3.14; O 89: -2.33 -1.59 1.55; O 116: 2.11 -1.95 -1.56; Ga 38: 2.08 2.56 0.55; O 117: 2.76 -1.56 1.66; Ga 53: 3.26 0.17 1.63; O 166: -0.28 -3.62 0.54; O 123: -0.91 2.37 2.74; O 158: 0.61 -1.01 -3.64; Zn 64: 1.50 -1.68 3.15; O 168: 0.80 3.81 0.32", "about_this_form": ["In r²SCAN this form's highest filled level lies over the conduction edge or within 0.6 eV of it, so in a larger cell the band may take its electrons."], "electrons": "one more than O²⁻, OH⁻, H⁻ and H₂ need", "spin's_spread": {"r²SCAN": 0.1, "LAK": 0.086, "HSE06": 0.077}, "atom_with_the_most_spin_in_its_sphere": {"r²SCAN": "Zn 69", "LAK": "Zn 69", "HSE06": "Zn 69"}, "nuclei,_which_are_any_H_and_the_atoms_with_the_most_spin_or_contact_density": [{"nucleus": "⁶⁷Zn of atom 69", "neighbours": "O at 1.94, 2.02 and 2.02 Å; nearest metal Zn at 2.88 Å", "from_the_defect_Å": 1.87, "in_the_perfect_film": "O at 1.91, 1.96, 2.00 and 2.08 Å; nearest metal In at 2.94 Å", "moved_from_there_Å": 0.06, "spin_in_s,_p_and_d": {"r²SCAN": "0.076 0.042 -0.002", "LAK": "0.083 0.047 -0.004", "HSE06": "0.082 0.043 -0.001"}, "isotropic_coupling_MHz": {"r²SCAN": 355, "LAK": 373, "HSE06": 367}, "principal_values_MHz": {"r²SCAN": [348, 349, 369], "LAK": [364, 365, 389], "HSE06": [360, 360, 382]}}, {"nucleus": "¹⁷O of atom 83", "neighbours_(and_how_many_O_each_metal_has)": "Ga at 1.98 Å (4 O), Zn at 2.02 Å (3 O), In at 2.17 Å (5 O), In at 2.25 Å (6 O)", "from_the_defect_Å": 2.52, "in_the_perfect_film": "Ga at 1.91 Å (4 O), Zn at 2.08 Å (4 O), In at 2.18 Å (5 O), In at 2.20 Å (6 O)", "moved_from_there_Å": 0.2, "spin_in_s,_p_and_d": {"r²SCAN": "0.009 0.031 0.000", "LAK": "0.009 0.036 0.000", "HSE06": "0.010 0.029 0.000"}, "isotropic_coupling_MHz": {"r²SCAN": -81, "LAK": -83, "HSE06": -91}, "principal_values_MHz": {"r²SCAN": [-75, -75, -94], "LAK": [-77, -77, -96], "HSE06": [-84, -85, -104]}}, {"nucleus": "⁶⁷Zn of atom 58", "neighbours": "O at 1.92, 1.99, 2.02 and 2.19 Å; nearest metal Zn at 2.88 Å", "from_the_defect_Å": 1.98, "in_the_perfect_film": "O at 1.93, 1.95, 1.97 and 2.03 Å; nearest metal Zn at 2.99 Å", "moved_from_there_Å": 0.33, "spin_in_s,_p_and_d": {"r²SCAN": "0.015 0.011 0.006", "LAK": "0.014 0.011 0.007", "HSE06": "0.017 0.012 0.006"}, "isotropic_coupling_MHz": {"r²SCAN": 66.5, "LAK": 62.4, "HSE06": 73.2}, "principal_values_MHz": {"r²SCAN": [63.0, 64.8, 71.9], "LAK": [58.3, 60.3, 68.6], "HSE06": [69.5, 71.1, 79.0]}}, {"nucleus": "¹¹⁵In of atom 14", "neighbours": "O at 2.13, 2.13, 2.17, 2.17 and 2.21 Å; nearest metal Ga at 3.00 Å", "from_the_defect_Å": 2.38, "in_the_perfect_film": "O at 2.15, 2.18, 2.19, 2.20, 2.20 and 2.27 Å; nearest metal Ga at 3.03 Å", "moved_from_there_Å": 0.21, "spin_in_s,_p_and_d": {"r²SCAN": "0.015 0.010 0.004", "LAK": "0.014 0.010 0.005", "HSE06": "0.019 0.012 0.004"}, "isotropic_coupling_MHz": {"r²SCAN": 468, "LAK": 385, "HSE06": 519}, "principal_values_MHz": {"r²SCAN": [454, 456, 494], "LAK": [369, 372, 414], "HSE06": [502, 504, 551]}}, {"nucleus": "¹⁷O of atom 142", "neighbours_(and_how_many_O_each_metal_has)": "Ga at 1.85 Å (4 O), Ga at 1.86 Å (4 O), Zn at 1.99 Å (4 O)", "from_the_defect_Å": 2.59, "in_the_perfect_film": "Ga at 1.84 Å (4 O), Ga at 1.86 Å (4 O), Zn at 1.97 Å (4 O)", "moved_from_there_Å": 0.46, "spin_in_s,_p_and_d": {"r²SCAN": "0.003 0.022 0.000", "LAK": "0.003 0.025 0.000", "HSE06": "0.004 0.020 0.000"}, "isotropic_coupling_MHz": {"r²SCAN": -29.0, "LAK": -31.0, "HSE06": -30.6}, "principal_values_MHz": {"r²SCAN": [-24.4, -24.5, -38.1], "LAK": [-26.0, -26.2, -40.7], "HSE06": [-26.3, -26.4, -39.1]}}, {"nucleus": "¹¹⁵In of atom 4", "neighbours": "O at 2.07, 2.09, 2.10, 2.17 and 2.38 Å; nearest metal Ga at 3.17 Å", "from_the_defect_Å": 2.52, "in_the_perfect_film": "O at 2.08, 2.10, 2.13, 2.18 and 2.28 Å; nearest metal Zn at 3.07 Å", "moved_from_there_Å": 0.23, "spin_in_s,_p_and_d": {"r²SCAN": "0.007 -0.001 0.000", "LAK": "0.006 -0.002 0.000", "HSE06": "0.008 0.000 0.000"}, "isotropic_coupling_MHz": {"r²SCAN": 214, "LAK": 163, "HSE06": 223}, "principal_values_MHz": {"r²SCAN": [213, 213, 217], "LAK": [161, 162, 165], "HSE06": [221, 222, 227]}}], "ESR_pattern's_standard_deviation_mT": {"whole": {"r²SCAN": 62.3, "LAK": 49.4, "HSE06": 64.7}, "without_the_nucleus_that_adds_most": {"r²SCAN": 39.6, "LAK": 29.5, "HSE06": 36.6}}, "run_times": ["r²SCAN single point with spin, and hyperfine couplings, in VASP (170 atoms): 1,706 s on 16 vCPUs (Intel Xeon).", "LAK single point with spin, and hyperfine couplings, in VASP (170 atoms): 1,838 s on 16 vCPUs (AMD EPYC).", "HSE06 single point with spin, and hyperfine couplings, in VASP (170 atoms): 3,559 s on 32 vCPUs (AMD EPYC)."]}